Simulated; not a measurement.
{"formula": "Mg2ZnSe2S", "space_group": "Cmc2_1", "property": "effective masses", "method": {"name": "r²SCAN without spin–orbit coupling or phonons, as the bare bands' conductivity masses, averaged over each edge's carriers at 300 K", "program": "The DFT code and BoltzTraP2 26.3.1", "known_error": "In our tests against HSE06 with spin–orbit coupling, r²SCAN's mean masses were 8% off for the electrons of 12 semiconductors and 13% off for the holes of nine, which were mostly too light."}, "notes": ["A carrier's mass is the harmonic mean over directions.", "The distance to the next band is the least at one k-point, among the states within 0.1 eV of the edge.", "The remaining notes are on the crystal's structure and ground state.", "The gap in r²SCAN is typically 20 to 30% too narrow, by our tests."], "structure": {"cell": {"a": 12.333, "b": 7.062, "c": 6.575}, "sites": [["Mg", "8b", 0.1597, 0.1745, 0], ["Zn", "4a", 0, 0.3481, 0.4815], ["Se", "8b", 0.1596, 0.1751, 0.6086], ["S", "4a", 0, 0.3474, 0.1233]], "relaxed_in": "r²SCAN", "starting_structure": "a calculated one from the Alexandria database"}, "values": {"electron_mass_mₑ": 0.22, "electron_masses_by_direction_mₑ": {"along c": 0.21, "along b": 0.23, "along a": 0.23}, "electron_density_of_states_mass_mₑ": 0.22, "effective_density_of_conduction_states_at_300_K_per_cm3": 2.5e+18, "conduction_bottom_at": "Γ", "distance_to_the_next_conduction_band_eV": 0.96, "hole_mass_mₑ": 1.1, "hole_masses_by_direction_mₑ": {"along c": 0.58, "along b": 2.1, "along a": 2.2}, "hole_density_of_states_mass_mₑ": 1.5, "effective_density_of_valence_states_at_300_K_per_cm3": 4.4e+19, "valence_top_at": "Γ", "distance_to_the_next_valence_band_eV": 0.0}, "ground_state": {"method": "r²SCAN", "program": "dft", "energy_above_hull_meV_per_atom": 30, "magnetic_order": "none"}, "run_times": {"this_property": ["r²SCAN single point with band energies (12 atoms, 36 k-points, bands at 42 k-points): 32 s on 4 vCPUs (AMD EPYC).", "r²SCAN single point with band energies, 5 runs (12 atoms, 36 k-points): from 13 s (bands at 83 k-points) to 60 s (bands at 320 k-points) on 16 vCPUs (AMD EPYC), summing to 2.2 min.", "BoltzTraP2, band interpolation and Boltzmann transport (12 atoms, 5 bands, 385 irreducible k-points): 10 s on 4 vCPUs (AMD EPYC).", "Together these used 39 vCPU-minutes."]}}